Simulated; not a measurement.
{"material": "amorphous SiO₂/largely crystalline HfO₂ with an oxide layer of 75% Bi and 25% La", "family": "dipole layers between amorphous silica and largely crystalline hafnia", "design": {"dopant": "La", "codopant": "Bi", "share": 75}, "added_cations_1e14_per_cm2": {"Bi": 5.44, "La": 1.81}, "method": "Learned potentials made this structure. NEP89 quenched the two films, and PET-MAD relaxed them, and then, with every mass set to 25 u, melted the middle of the stack at 5000 K, held it at 3200 K for 4.5 ps, cooled it to 1400 K in 9 ps and then to 100 K, and relaxed it. r²SCAN at 500 eV (PAW, Γ point, dipole correction) then relaxed it for up to 12 steps, towards 0.12 eV/Å. Atoms tagged 0 stayed where the potentials put them, and those tagged 2 moved as one body. The undoped stacks' and crystalline oxides' values were calculated beforehand in the DFT code, with the same PAW files. A threshold shift is the vacuum step of a blank, which is the same stack with a layer of HfO₂, less this stack's.", "check_against_measurements": "This method missed its check: for six elements, differences between mean shifts were 0.32 V off, where 0.25 was allowed and predicting no change gives 0.44. That supports a large change's direction, and not its size. The other quantities are unchecked. No measured shift was compared for Bi.", "limits": "There is no silicon channel, gate metal or fixed charge, and the layer was put at the interface by hand. The potentials have no explicit long-range electrostatics. PET-MAD's energies favour large dipoles more than r²SCAN's do, so it probably exaggerates differences between layers. The slab's free faces can set its gap. The melt's height is fixed by an assumed volume for each oxide, which the added thickness mostly repeats.", "note": "This is one small glass. Its step scatters from glass to glass by 0.6 to 1.2 V, depending on the layer, so only the mean of many is a prediction. A state's shares are as the DFT code divides it among the atoms, and another division would give other shares.", "zero_of_the_shifts": "The blank only adds HfO₂ to HfO₂, which should shift nothing, yet its vacuum step lies 0.26 ± 0.05 V from that of the stack with no layer, for an unknown cause. So the zero of these shifts is unsure by about that much, and those from the blank were mostly more negative than the measured ones.", "threshold_shift_of_all_cells_V": {"mean": -0.705, "standard_error": 0.06, "cells": 126, "mean_from_the_stack_with_no_layer": -0.448}, "r2SCAN": {"vacuum_step_hafnia_less_silica_eV": -0.868, "slab_gap_eV": 3.981, "highest_filled_state_shares": {"O": 0.81, "Si": 0.01, "Hf": 0.02, "Bi": 0.16, "La": 0.01}, "lowest_empty_state_shares": {"O": 0.47, "Si": 0.02, "Hf": 0.12, "Bi": 0.38, "La": 0.01}, "threshold_shift_V": -0.994, "largest_force_left_eV_per_angstrom": 0.058, "dopants": {"Bi": {"effective_coordination_number": 3.74, "oxygen_bond_angstrom": 2.2, "share_of_its_oxygens_on_Si": 0.37, "share_of_its_oxygens_on_Hf": 0.53}, "La": {"effective_coordination_number": 5.63, "oxygen_bond_angstrom": 2.428, "share_of_its_oxygens_on_Si": 0.18, "share_of_its_oxygens_on_Hf": 0.55}}, "Si_O_Si_bridges": 42, "oxygens_on_one_Si": 12, "O_O_bonds": 0}, "structure_from_the_learned_potentials": {"cell_angstrom": [10.5, 10.5, 30.0], "elements": "O O O O Si O Si O O O O O Si O O Si Si Si O Si Si O O O Si O Si O O Si O O O Si O O O O O Si Si O O Si O O O O O Si Si O O O O O O Si Si O Si O O O Si Si O O Si O O Si O Hf Hf O O O O O O O O O O O O Hf O O Hf Hf O O O Hf Hf O O Hf O Hf Hf O Hf Hf Hf Hf O O Hf O Hf O O O O O O O O O O Hf O O O O Hf Hf Hf Hf O O O O Hf O Hf O O Hf O O Bi O O O La O O La O O Bi O O O Bi O Bi Bi O Bi", "tags": "01001111001000010100011011110001001000001110110010001011111100011010110121211222221112211222122211121112112111222212111121112122211212222221211111111111111111111111", "positions_angstrom": [[7.958, 3.794, 7.848], [6.184, 8.708, 10.255], [5.118, 6.359, 5.548], [9.864, 5.05, 6.297], [2.881, 9.777, 9.757], [0.765, 2.864, 9.987], [3.131, 4.798, 11.086], [6.18, 0.123, 12.343], [9.252, 0.925, 8.0], [0.346, 1.408, 5.867], [4.565, 4.464, 11.742], [6.62, 9.999, 7.862], [1.799, 3.466, 8.811], [5.679, 4.941, 7.637], [5.818, 0.955, 5.689], [7.163, 7.838, 15.9], [1.825, 1.175, 6.544], [6.953, 9.722, 11.264], [1.164, 7.209, 6.755], [4.845, 2.131, 6.24], [5.746, 4.946, 6.004], [6.388, 3.826, 9.931], [7.007, 3.835, 12.565], [1.703, 10.051, 6.55], [1.841, 5.783, 13.53], [2.817, 6.304, 10.547], [7.784, 6.954, 11.885], [6.424, 6.152, 11.482], [5.318, 7.782, 7.878], [0.31, 5.913, 7.329], [3.46, 8.271, 6.203], [2.086, 4.631, 12.349], [8.858, 8.914, 9.029], [5.643, 9.071, 8.811], [2.83, 8.848, 11.086], [2.117, 8.838, 8.628], [7.311, 4.863, 5.54], [4.976, 3.59, 5.488], [1.847, 2.175, 7.832], [2.095, 8.552, 7.03], [9.623, 7.564, 9.589], [10.34, 1.956, 15.022], [7.759, 0.293, 10.329], [9.296, 1.217, 6.37], [8.466, 6.241, 13.153], [3.063, 3.867, 9.74], [4.357, 10.012, 9.129], [9.771, 6.56, 8.355], [8.686, 6.726, 10.572], [6.4, 3.652, 8.321], [5.002, 7.804, 6.278], [8.697, 2.614, 5.794], [0.514, 7.771, 10.387], [8.28, 0.032, 5.821], [10.296, 0.315, 10.245], [6.997, 8.399, 17.42], [8.466, 0.642, 17.106], [9.012, 0.017, 9.326], [0.078, 0.943, 13.739], [1.596, 7.18, 12.709], [6.719, 10.214, 6.225], [3.318, 1.574, 5.966], [5.481, 2.404, 7.75], [9.099, 0.298, 13.469], [0.876, 1.41, 10.731], [8.514, 4.124, 6.352], [2.285, 0.709, 10.249], [6.064, 8.851, 5.6], [6.157, 4.538, 11.383], [7.721, 8.57, 12.158], [1.253, 4.799, 8.062], [1.914, 7.517, 11.163], [6.231, 2.368, 22.688], [8.904, 9.303, 20.387], [7.696, 2.366, 24.081], [4.299, 4.075, 16.144], [7.709, 7.535, 20.599], [0.978, 5.868, 22.692], [0.979, 9.373, 22.688], [0.981, 2.372, 22.698], [8.954, 9.382, 22.491], [3.742, 7.622, 24.447], [6.813, 9.164, 15.015], [1.122, 10.261, 14.082], [7.172, 3.575, 17.144], [6.548, 4.114, 24.51], [3.705, 9.383, 22.492], [8.739, 2.507, 16.398], [8.794, 7.584, 15.77], [3.741, 4.12, 24.458], [5.118, 7.617, 22.982], [7.701, 5.865, 24.08], [4.842, 7.598, 20.852], [1.304, 7.621, 24.5], [8.957, 2.369, 22.499], [5.112, 0.619, 22.98], [6.379, 4.031, 18.928], [1.747, 10.446, 16.808], [7.572, 5.892, 18.689], [10.362, 0.621, 22.983], [2.034, 2.214, 19.088], [6.312, 7.571, 19.105], [3.782, 9.349, 20.28], [6.554, 7.616, 24.506], [3.825, 5.77, 20.403], [7.224, 0.281, 14.023], [7.701, 9.37, 24.077], [3.639, 2.506, 20.282], [7.113, 9.726, 19.669], [2.582, 6.711, 19.236], [2.451, 5.868, 24.077], [6.228, 9.368, 22.692], [2.449, 2.37, 24.086], [8.988, 4.12, 24.454], [2.454, 4.28, 20.45], [1.297, 0.618, 24.509], [0.47, 5.397, 14.315], [10.389, 5.863, 18.915], [1.928, 9.317, 19.82], [10.214, 4.044, 20.813], [8.988, 0.618, 24.455], [1.764, 4.497, 17.27], [4.997, 4.057, 20.831], [8.841, 5.846, 20.294], [6.545, 0.619, 24.506], [10.247, 7.643, 20.818], [3.739, 0.621, 24.454], [1.3, 4.122, 24.512], [10.366, 7.621, 22.978], [8.899, 2.44, 20.272], [0.927, 7.768, 19.061], [10.365, 4.118, 22.986], [9.842, 9.085, 18.611], [8.955, 5.871, 22.494], [8.993, 7.622, 24.448], [3.708, 5.866, 22.494], [2.45, 9.373, 24.076], [3.706, 2.373, 22.5], [5.113, 4.115, 22.985], [9.773, 2.938, 18.368], [6.229, 5.864, 22.695], [0.956, 4.003, 19.081], [5.102, 5.787, 18.816], [4.484, 0.672, 20.738], [6.467, 0.36, 18.055], [7.184, 1.999, 19.375], [7.205, 1.939, 15.042], [4.675, 2.729, 18.593], [6.22, 4.316, 14.925], [7.708, 4.149, 20.497], [0.624, 1.658, 12.334], [2.947, 2.235, 16.832], [4.761, 8.983, 18.633], [0.875, 7.604, 16.944], [2.868, 9.707, 15.17], [3.053, 5.974, 14.544], [3.986, 0.898, 15.297], [8.674, 4.214, 15.086], [10.013, 5.943, 16.386], [6.254, 6.546, 15.609], [9.318, 4.334, 13.112], [3.404, 5.874, 16.664], [9.732, 0.644, 20.785], [10.19, 9.611, 16.552]]}, "structure_after_r2SCAN": {"cell_angstrom": [10.5, 10.5, 30.0], "elements": "O O O O Si O Si O O O O O Si O O Si Si Si O Si Si O O O Si O Si O O Si O O O Si O O O O O Si Si O O Si O O O O O Si Si O O O O O O Si Si O Si O O O Si Si O O Si O O Si O Hf Hf O O O O O O O O O O O O Hf O O Hf Hf O O O Hf Hf O O Hf O Hf Hf O Hf Hf Hf Hf O O Hf O Hf O O O O O O O O O O Hf O O O O Hf Hf Hf Hf O O O O Hf O Hf O O Hf O O Bi O O O La O O La O O Bi O O O Bi O Bi Bi O Bi", "tags": "01001111001000010100011011110001001000001110110010001011111100011010110121211222221112211222122211121112112111222212111121112122211212222221211111111111111111111111", "positions_angstrom": [[7.958, 3.794, 7.848], [6.196, 8.699, 10.251], [5.118, 6.359, 5.548], [9.864, 5.05, 6.297], [2.889, 9.744, 9.774], [0.799, 2.85, 10.006], [3.154, 4.764, 11.014], [6.357, -0.015, 12.458], [9.252, 0.925, 8.0], [0.346, 1.408, 5.867], [4.574, 4.454, 11.698], [6.62, 9.999, 7.862], [1.799, 3.466, 8.811], [5.679, 4.941, 7.637], [5.818, 0.955, 5.689], [7.302, 7.14, 15.758], [1.825, 1.175, 6.544], [7.008, 9.681, 11.243], [1.164, 7.209, 6.755], [4.845, 2.131, 6.24], [5.746, 4.946, 6.004], [6.394, 3.831, 9.918], [7.033, 3.752, 12.484], [1.703, 10.051, 6.55], [1.846, 5.593, 13.459], [2.805, 6.27, 10.494], [7.851, 6.873, 11.872], [6.446, 6.135, 11.518], [5.318, 7.782, 7.878], [0.31, 5.913, 7.329], [3.46, 8.271, 6.203], [2.08, 4.51, 12.222], [8.858, 8.914, 9.029], [5.643, 9.071, 8.811], [2.827, 8.792, 11.085], [2.117, 8.838, 8.628], [7.311, 4.863, 5.54], [4.976, 3.59, 5.488], [1.847, 2.175, 7.832], [2.095, 8.552, 7.03], [9.615, 7.556, 9.588], [10.656, 1.539, 15.079], [7.778, 0.291, 10.325], [9.296, 1.217, 6.37], [8.61, 6.129, 13.063], [3.113, 3.846, 9.663], [4.357, 10.012, 9.129], [9.771, 6.56, 8.355], [8.649, 6.678, 10.495], [6.4, 3.652, 8.321], [5.002, 7.804, 6.278], [8.697, 2.614, 5.794], [0.497, 7.744, 10.41], [8.28, 0.032, 5.821], [10.328, 0.305, 10.215], [7.075, 7.729, 17.262], [8.603, -0.025, 16.819], [9.03, 0.014, 9.322], [0.402, 0.649, 13.714], [1.614, 7.04, 12.701], [6.719, 10.214, 6.225], [3.318, 1.574, 5.966], [5.481, 2.404, 7.75], [9.518, -0.21, 13.532], [0.91, 1.383, 10.736], [8.514, 4.124, 6.352], [2.312, 0.683, 10.253], [6.064, 8.851, 5.6], [6.162, 4.531, 11.373], [7.84, 8.518, 12.099], [1.253, 4.799, 8.062], [1.906, 7.46, 11.165], [6.327, 1.659, 22.528], [9.007, 8.611, 20.225], [7.792, 1.656, 23.921], [4.244, 3.473, 15.832], [7.809, 6.847, 20.449], [1.074, 5.159, 22.532], [1.074, 8.663, 22.528], [1.077, 1.662, 22.538], [9.05, 8.672, 22.33], [3.838, 6.913, 24.287], [7.023, 8.464, 14.842], [1.714, 10.233, 13.813], [7.321, 2.939, 16.994], [6.644, 3.404, 24.35], [3.801, 8.673, 22.332], [8.927, 1.894, 16.272], [8.932, 6.884, 15.736], [3.836, 3.411, 24.298], [5.214, 6.907, 22.822], [7.796, 5.156, 23.92], [4.954, 6.883, 20.691], [1.399, 6.912, 24.34], [9.052, 1.66, 22.339], [5.208, -0.091, 22.82], [6.501, 3.339, 18.783], [1.873, 9.72, 16.601], [7.681, 5.204, 18.544], [10.458, -0.088, 22.823], [2.152, 1.542, 18.885], [6.42, 6.877, 18.951], [3.904, 8.648, 20.13], [6.649, 6.907, 24.346], [3.946, 5.054, 20.248], [7.597, -0.369, 13.99], [7.796, 8.661, 23.917], [3.762, 1.802, 20.086], [7.235, 9.041, 19.484], [2.647, 5.946, 19.111], [2.546, 5.159, 23.917], [6.324, 8.658, 22.532], [2.545, 1.66, 23.926], [9.084, 3.411, 24.294], [2.58, 3.553, 20.326], [1.392, -0.091, 24.349], [0.483, 5.114, 14.194], [10.482, 5.178, 18.795], [2.056, 8.606, 19.676], [10.327, 3.339, 20.665], [9.083, -0.092, 24.295], [1.852, 3.887, 17.148], [5.119, 3.348, 20.666], [8.936, 5.155, 20.152], [6.641, -0.091, 24.346], [10.348, 6.957, 20.663], [3.834, -0.088, 24.294], [1.396, 3.413, 24.352], [10.461, 6.912, 22.818], [9.012, 1.741, 20.111], [1.042, 7.073, 18.928], [10.46, 3.408, 22.826], [9.966, 8.415, 18.441], [9.051, 5.162, 22.334], [9.088, 6.913, 24.288], [3.804, 5.157, 22.334], [2.545, 8.664, 23.916], [3.801, 1.664, 22.34], [5.208, 3.405, 22.825], [9.902, 2.259, 18.231], [6.325, 5.155, 22.535], [1.088, 3.338, 18.96], [5.205, 5.082, 18.648], [4.599, -0.024, 20.561], [6.591, -0.345, 17.836], [7.322, 1.297, 19.166], [7.458, 1.348, 14.879], [4.78, 2.086, 18.399], [6.307, 3.583, 14.839], [7.821, 3.443, 20.345], [0.645, 1.576, 12.337], [2.973, 1.6, 16.615], [4.857, 8.271, 18.479], [1.009, 6.897, 16.831], [3.105, 9.129, 14.975], [3.046, 5.741, 14.484], [4.33, 0.183, 15.458], [8.795, 3.676, 14.882], [10.123, 5.234, 16.307], [6.394, 5.853, 15.455], [9.334, 4.153, 12.927], [3.48, 5.278, 16.541], [9.831, -0.058, 20.626], [10.346, 8.876, 16.387]]}, "run_times": ["melt and quench of 2 cells with the learned potential PET-MAD, 64 runs (164 atoms): 2,636 to 8,797 s each on 4 vCPUs (AMD EPYC, Intel Xeon).", "r²SCAN relaxation, 127 runs (164 atoms): 116 to 1,249 s each on 16 vCPUs (AMD EPYC, Intel Xeon).", "HSE06 single point, 4 runs (164 atoms): 659 to 1,110 s each on 16 vCPUs (Intel Xeon)."]}